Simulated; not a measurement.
{"formula": "Y2CoGe", "space_group": "Amm2", "property": "magnetic ground state among collinear orders", "method": {"name": "r²SCAN", "program": "dft", "known_error": "On metals of V to Ni other than oxides and halides in our tests, it told rightly whether a magnet has a net moment or is an antiferromagnet in 82 of 96, made strong magnets' net moments 14% too large on average, and gave moments to 13 of 22 that have no magnetic order. Its competing phases and elements may have used any of our builds. Put on one zero, their energies agreed within 0.13 meV per atom in nine of ten, but about one magnetic run in fifty ended in another state."}, "notes": ["The moments are spins alone, and a site's is that within a sphere whose radius is about 0.4 of its atom's shortest bond.", "A label such as Y1 counts that element's sites, in the structure's order.", "Moments that are too large can reverse the polarisation's sign, as they do in iron.", "r²SCAN puts the magnetic metals Cr, Fe and Co too low in energy beside many of their compounds, so one that has been made can seem unstable, most of all where that element is among its competing phases.", "In our tests r²SCAN made most magnetic metals' net moments too large, a few by over half. A weak moment can be several times too large, and even a large one may not be real."], "caution": "Some of these results are doubtful; see the notes after them.", "values": {"magnetic_order": "ferromagnetic", "kind_of_order_is_decided_in_this_method": true, "net_moment_μB_per_formula_unit": 0.9, "magnetisation_T": 0.12, "site_moments_μB": {"Y1": -0.08, "Y2": -0.17, "Co": 1.61}, "spin_polarisation_at_fermi_level_percent": -52, "list_of_orders": [{"order": "parallel spins", "energy_meV_per_magnetic_atom": 0}, {"order": "spins opposed in none of the Co–Co pairs at 3.99 Å, none at 4.08 Å and all at 5.78 Å", "energy_meV_per_magnetic_atom": 9.2}, {"order": "spins opposed in half of the Co–Co pairs at 3.99 Å, none at 4.08 Å and 1/4 at 5.78 Å", "energy_meV_per_magnetic_atom": 68}, {"order": "spins opposed in all of the Co–Co pairs at 3.99 Å, none at 4.08 Å and half at 5.78 Å", "energy_meV_per_magnetic_atom": 91}]}, "structure": {"cell": {"a": 4.081, "b": 3.995, "c": 10.845}, "sites": [["Y", "2a", 0, 0, 0], ["Y", "2b", 0.5, 0, 0.2786], ["Co", "2a", 0, 0, 0.7125], ["Ge", "2b", 0.5, 0, 0.5683]], "relaxed_in": "r²SCAN", "starting_structure": "a calculated one from the Open Quantum Materials Database"}, "ground_state": {"method": "r²SCAN", "program": "dft", "energy_above_hull_meV_per_atom": 116}, "notes_on_the_results": {"notes": ["By their coarse meshes of k-points, the list's energies can be several meV off.", "The polarisation is averaged over about 0.1 eV, and is negative since it favours the minority spin.", "This is the lowest state found from eight collinear starts. The list's distances and energies, per Co, are from rougher runs with fewer k-points, on the structure relaxed from parallel spins. With the two compared states relaxed and with the full k-points, the best other state lies 7.9 meV per Co higher. The list leaves out further states, from +103 up."]}}